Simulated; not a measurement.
{"material": "YNiGe2", "space_group": "Cmcm (63)", "method": "Plane-wave PAW DFT in our DFT code, on a perfect, fully ordered crystal, which may really be disordered, or stable only at another pressure or temperature. The main method, r²SCAN, relaxed it at 0 K within its space group, and searched its primitive cell for a lower electronic or magnetic state. Its Fermi surface is in r²SCAN, PBEsol, LAK (the meta-GGA of Lebeda, Aschebrock and Kümmel), HSE06 and r²SCAN with spin–orbit coupling, all from that structure and any moments, with no further search. Spin–orbit coupling is left out unless it's named. The interpolated bands were cut into sheets at a row of energies, for a thermal mean at 295 K, and Chambers's formula was summed over the electrons' semiclassical orbits on them, without magnetic breakdown. Except in any section on phonons, the scattering isn't calculated. Every state is assumed to have either the same mean free path λ or the same relaxation time, whose size then cancels from the weak-field Hall coefficient. In r²SCAN with spin–orbit coupling the sheets are the program's coarser ones, since the run with the usual ones failed. The Hall tensors for assumed scattering in r²SCAN with spin–orbit coupling, at 295 K, and any bands' parts of them, come instead from further runs, in which our own code summed the weak-field limit of Chambers's formula over the sheets' triangles, with no orbits. Those sheets were cut at the usual accuracy, though in r²SCAN with spin–orbit coupling without the program's optional refinement.", "definitions": "The Hall tensor R is that of E = (R B) × J, and is negative for electrons. Its mean is a third of its trace. The Hall density is 1/|eR|, from that mean, and counts the carriers only for a single round pocket. ρλ is the resistivity times an equal path, and its mean is that of the mean conductivity. The Hall mobility is the size of the mean R over the mean resistivity, so in an anisotropic metal it mixes directions. It's left out where the anisotropy is extreme, or puts it above the mobility for every choice of axes. The ballistic conductance is per area of the named plane. x lies along a, y in the plane of a and b, and z at right angles to both.", "tests": "Our tests, as shares of a Hall tensor's largest component (or of 0.5e-10 m³/C, if that is more), for assumed scattering: in the main method, finer meshes and sheets moved about 4,000 metals' tensors at 0 K by a median 0.3%, about one in 100 by over 10%, and the worst by 56%. Our own sum over the triangles stands in for the orbits where the usual sheets failed, where ρλ differs over tenfold between directions, or where the tensors at 0 and 295 K lie very far apart. In PBEsol, VASP with BoltzTraP2 repeated 131 cells of up to 8 atoms within a median 2.5% for equal paths and 5% for equal times, though a tenth were over about 20% off, and the worst 73%. The finer settings moved the mean transverse magnetoresistance at 100 T nm by a median 0.3% of itself and up to 20%, where it's over 0.001%. HSE06's k-mesh is twice as coarse as the others', and neither it nor the phonons' meshes were tested.", "lab_check": "Our Hall coefficients missed their lab check, which was fixed beforehand for equal paths. In 15 nonmagnetic compounds at room temperature, two of them silicides and none an aluminide, the main method's differed from the measured ones by a median 59%, with one sign wrong, and 5 of 14 elements' signs were wrong too. For equal times the compounds' differed by 57%, with no sign wrong. With the phonons' own scattering they differed by 39%, with no sign wrong, in the 14 that gave a value. Most of the measurements are of films or were read off figures, and three doubtful ones were left out. Other studies of three of our worst misses, which we looked for only afterwards, differ from those used by up to tenfold and lie nearer to ours, so these figures may overstate our errors up to twofold.", "series": ["Crystals in Cmcm with 2+2 Ge, 2 Ni and 2 X in the primitive cell: Hall coefficients"], "doubts": ["Some of these results are doubtful; see the notes after them."], "with_the_phonons'_scattering": "Its phonons weren't calculated, so its stability is unchecked too.", "Hall_coefficient_at_295_K_for_assumed_scattering_1e-10_m3_C": {"r²SCAN": {"equal_mean_free_paths": {"field along a": 5.19, "field along b": 2.18, "field along c": -0.077, "mean": 2.43}, "equal_relaxation_times": {"field along a": 4.89, "field along b": 0.355, "field along c": 1.1, "mean": 2.12}}, "PBEsol": {"equal_mean_free_paths": {"field along a": 5.26, "field along b": 2.0, "field along c": 0.18, "mean": 2.48}, "equal_relaxation_times": {"field along a": 4.93, "field along b": -0.086, "field along c": 1.35, "mean": 2.06}}, "LAK": {"equal_mean_free_paths": {"field along a": 5.53, "field along b": 1.55, "field along c": 0.211, "mean": 2.43}, "equal_relaxation_times": {"field along a": 4.58, "field along b": 0.327, "field along c": 1.2, "mean": 2.04}}, "HSE06": {"equal_mean_free_paths": {"field along a": 5.91, "field along b": 1.13, "field along c": 0.32, "mean": 2.45}, "equal_relaxation_times": {"field along a": 4.71, "field along b": -0.006, "field along c": 0.851, "mean": 1.85}}, "r²SCAN with spin–orbit coupling": {"equal_mean_free_paths": {"field along a": 5.34, "field along b": 2.09, "field along c": -0.124, "mean": 2.43}, "equal_relaxation_times": {"field along a": 4.92, "field along b": 0.341, "field along c": 1.14, "mean": 2.13}}}, "its_mean_for_equal_paths": {"sign": "All 5 methods with a value have it positive, though they share that assumption.", "range_across_methods_1e-10_m3_C": 0.05, "as_percent_of_their_mean_size": 2.0}, "from_that_mean": {"r²SCAN": {"sign": "as of holes", "Hall_density_1e22_per_cm3": 2.57, "Hall_density_per_atom": 0.452, "Hall_mobility_for_each_nm_of_path_cm2_V_s": 1.64}, "PBEsol": {"sign": "as of holes", "Hall_density_1e22_per_cm3": 2.52, "Hall_density_per_atom": 0.443, "Hall_mobility_for_each_nm_of_path_cm2_V_s": 1.66}, "LAK": {"sign": "as of holes", "Hall_density_1e22_per_cm3": 2.57, "Hall_density_per_atom": 0.451, "Hall_mobility_for_each_nm_of_path_cm2_V_s": 1.61}, "HSE06": {"sign": "as of holes", "Hall_density_1e22_per_cm3": 2.54, "Hall_density_per_atom": 0.447, "Hall_mobility_for_each_nm_of_path_cm2_V_s": 1.65}, "r²SCAN with spin–orbit coupling": {"sign": "as of holes", "Hall_density_1e22_per_cm3": 2.56, "Hall_density_per_atom": 0.451, "Hall_mobility_for_each_nm_of_path_cm2_V_s": 1.63}}, "by_band_in_r²SCAN_for_equal_paths": {"about": "The bands near the Fermi level, upwards in energy, but for those with next to no part. Two that a screw axis sticks together on a face of the zone count as one.", "bands": [{"percent_of_the_conductivity": 32.6, "part_of_the_mean_Hall_coefficient_1e-10_m3_C": 3.15}, {"percent_of_the_conductivity": 67.4, "part_of_the_mean_Hall_coefficient_1e-10_m3_C": -0.717}]}, "magnetoresistance": {"about": "The rise of the resistivity in a field, in % and to no finer than 0.001, for equal paths. It depends only on the field times the path. A mean is over fields and currents along x, y and z. These values have no lab check.", "transverse_mean": {"r²SCAN": {"100 T nm": 2.2, "1000 T nm": 50.0}, "PBEsol": {"100 T nm": 2.4, "1000 T nm": 50.0}, "LAK": {"100 T nm": 2.2, "1000 T nm": 47.0}, "HSE06": {"100 T nm": 2.1, "1000 T nm": 47.0}, "r²SCAN with spin–orbit coupling": {"100 T nm": 2.1, "1000 T nm": 50.0}}, "longitudinal_mean": {"r²SCAN": {"100 T nm": 0.95, "1000 T nm": 17.0}, "PBEsol": {"100 T nm": 0.93, "1000 T nm": 17.0}, "LAK": {"100 T nm": 0.93, "1000 T nm": 17.0}, "HSE06": {"100 T nm": 0.91, "1000 T nm": 17.0}, "r²SCAN with spin–orbit coupling": {"100 T nm": 0.88, "1000 T nm": 16.0}}, "in_r²SCAN_at_100_T_nm": {"field along x": {"current along x": 0.6, "current along y": 3.1, "current along z": 2.2}, "field along y": {"current along x": 1.4, "current along y": 1.5, "current along z": 2.7}, "field along z": {"current along x": 0.94, "current along y": 2.9, "current along z": 0.77}}}, "Fermi_surface": {"r²SCAN": {"rho_lambda_1e-16_ohm_m2": {"along a": 12.8, "along b": 22.6, "along c": 12.5, "mean": 14.8}, "mean_speed_1e5_m_s": 6.39, "ballistic_conductance_1e15_S_m2": {"(001)": 0.569, "(100)": 0.546, "(010)": 0.377, "(110)": 0.542, "(101)": 0.548, "(011)": 0.563, "(111)": 0.545}}, "PBEsol": {"rho_lambda_1e-16_ohm_m2": {"along a": 12.7, "along b": 22.2, "along c": 12.9, "mean": 14.9}, "mean_speed_1e5_m_s": 6.03, "ballistic_conductance_1e15_S_m2": {"(001)": 0.556, "(100)": 0.549, "(010)": 0.381, "(110)": 0.544, "(101)": 0.543, "(011)": 0.551, "(111)": 0.54}}, "LAK": {"rho_lambda_1e-16_ohm_m2": {"along a": 13.3, "along b": 21.8, "along c": 12.8, "mean": 15.1}, "mean_speed_1e5_m_s": 6.52, "ballistic_conductance_1e15_S_m2": {"(001)": 0.556, "(100)": 0.53, "(010)": 0.385, "(110)": 0.527, "(101)": 0.535, "(011)": 0.551, "(111)": 0.533}}, "HSE06": {"rho_lambda_1e-16_ohm_m2": {"along a": 13.4, "along b": 21.6, "along c": 12.4, "mean": 14.8}, "mean_speed_1e5_m_s": 7.66, "ballistic_conductance_1e15_S_m2": {"(001)": 0.572, "(100)": 0.533, "(010)": 0.392, "(110)": 0.531, "(101)": 0.543, "(011)": 0.566, "(111)": 0.541}}, "r²SCAN with spin–orbit coupling": {"rho_lambda_1e-16_ohm_m2": {"along a": 12.8, "along b": 22.7, "along c": 12.6, "mean": 14.9}, "mean_speed_1e5_m_s": 6.33, "ballistic_conductance_1e15_S_m2": {"(001)": 0.563, "(100)": 0.545, "(010)": 0.375, "(110)": 0.541, "(101)": 0.545, "(011)": 0.557, "(111)": 0.543}}}, "at_0_K": {"Hall_coefficient_1e-10_m3_C": {"r²SCAN": {"equal_mean_free_paths": {"field along a": 4.33, "field along b": 2.05, "field along c": -0.724, "mean": 1.89}, "equal_relaxation_times": {"field along a": 4.74, "field along b": 0.445, "field along c": 0.926, "mean": 2.04}}}, "largest_change_of_a_component_with_finer_meshes_and_sheets_in_r²SCAN": {"equal_mean_free_paths": {"1e-10_m3_C": 0.007, "percent_of_the_largest_component": 0.2}, "equal_relaxation_times": {"1e-10_m3_C": 0.016, "percent_of_the_largest_component": 0.3}}}, "copper_calculated_likewise": {"Hall_coefficient_at_295_K_1e-10_m3_C": {"with_the_phonons'_scattering": {"r²SCAN": -0.399, "PBEsol": -0.389, "RPBE": -0.477}, "equal_mean_free_paths": {"r²SCAN": -0.357, "PBEsol": -0.358, "LAK": -0.35, "HSE06": -0.375}, "equal_relaxation_times": {"r²SCAN": -0.452, "PBEsol": -0.453, "LAK": -0.444, "HSE06": -0.472}}, "transverse_magnetoresistance_at_100_T_nm_percent": {"r²SCAN": 0.027, "PBEsol": 0.027, "LAK": 0.027, "HSE06": 0.028}}, "structure_in_r²SCAN": {"conventional_cell": {"lengths_A": [4.0947, 16.651, 4.1278], "angles_deg": [90.0, 90.0, 90.0]}, "primitive_vectors_A": [[2.0474, -8.3255, 0.0], [2.0474, 8.3255, 0.0], [0.0, 0.0, 4.1278]], "fractional_sites": [["Y", 0.892, 0.108, 0.25], ["Y", 0.108, 0.892, 0.75], ["Ni", 0.6791, 0.3209, 0.25], ["Ni", 0.3209, 0.6791, 0.75], ["Ge", 0.5419, 0.4581, 0.25], ["Ge", 0.4581, 0.5419, 0.75], ["Ge", 0.2509, 0.7491, 0.25], ["Ge", 0.7491, 0.2509, 0.75]]}, "notes_on_the_results": {"doubts": ["In HSE06 the program warned of a possible lower state, with a gap or unpaired spins, though true metals can get that warning too. None was searched for.", "For a field along at least one axis, the Hall coefficient's sign depends on the scattering."]}, "run_times": ["r²SCAN relaxation of the crystal, with a search for lower electronic states, in our DFT code (8 atoms): 136 s on 32 vCPUs (AMD EPYC).", "r²SCAN Fermi sheets at 295 K, with their orbits in a magnetic field, in our DFT code (8 atoms): 196 s on 16 vCPUs (AMD EPYC).", "r²SCAN Fermi sheets at 0 K, with their orbits in a magnetic field, in our DFT code, 2 runs (8 atoms): 85 to 94 s each on 16 vCPUs (AMD EPYC, AMD EPYC 9755).", "PBEsol Fermi sheets at 295 K, with their orbits in a magnetic field, in our DFT code (8 atoms): 384 s on 16 vCPUs (Intel Xeon).", "LAK Fermi sheets at 295 K, with their orbits in a magnetic field, in our DFT code (8 atoms): 186 s on 16 vCPUs (AMD EPYC).", "HSE06 Fermi sheets at 295 K, with their orbits in a magnetic field, in our DFT code (8 atoms): 445 s on 16 vCPUs (AMD EPYC 9755).", "r²SCAN with spin–orbit coupling Fermi sheets at 295 K, with their orbits in a magnetic field, in our DFT code, in which at least one calculation stopped for want of memory: 275 s on 16 vCPUs (Intel Xeon).", "r²SCAN with spin–orbit coupling Fermi sheets at 295 K, with their orbits in a magnetic field, in our DFT code (8 atoms): 208 s on 16 vCPUs (Intel Xeon).", "r²SCAN with spin–orbit coupling Fermi sheets at 295 K, for the sum over their triangles, in our DFT code (8 atoms): 479 s on 16 vCPUs (AMD EPYC)."]}